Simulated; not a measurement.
{"formula": "CaNi6B4", "space_group": "P-3m1", "property": "electric field gradients and quadrupole couplings", "method": {"name": "r²SCAN", "program": "our DFT code", "known_error": "In our tests on 74 crystals, 83 quadrupole couplings of various elements lay typically 10% from the measured ones, and within 25% four times in five, though small ones can be far off."}, "notes": ["The gradients are for atoms at rest. Vzz is the tensor's principal value of largest size. A coupling is the size of eQVzz/h, for the isotope's tabulated quadrupole moment Q (Stone, IAEA, INDC(NDS)-0833, 2021). A site's number counts its element's sites in the structure's order.", "The gradient at Ni is less sure than the known error says. In our repeats of gradients over 0.3 × 10²¹ V/m² that passed our other checks, our DFT code's and VASP's sizes differed by over a quarter at 17 of 48 sites of Ni and 12 of 44 of Ir, against 4% of all others."], "caution": "Some of these results are doubtful; see the notes after them.", "values": {"sites": {"Ca": {"Vzz_1e21_V_per_m2": 3.81, "asymmetry": 0.0, "isotope": "43Ca", "quadrupole_coupling_size_MHz": 3.76, "highest_NQR_line_MHz": 0.805}, "Ni": {"Vzz_1e21_V_per_m2": -1.72, "asymmetry": 0.74, "isotope": "61Ni", "quadrupole_coupling_size_MHz": 6.76, "highest_NQR_line_MHz": 3.67}, "B1": {"Vzz_1e21_V_per_m2": -0.16, "asymmetry": 0.0, "Vzz_axis": "along c (towards a neighbouring B)", "isotope": "11B", "quadrupole_coupling_size_MHz": 0.157, "highest_NQR_line_MHz": 0.079}, "B2": {"Vzz_1e21_V_per_m2": -0.08, "asymmetry": 0.0, "Vzz_axis": "along c (towards a neighbouring B)", "isotope": "11B", "quadrupole_coupling_size_MHz": 0.083, "highest_NQR_line_MHz": 0.041}}}, "structure": {"cell": {"a": 5.57, "c": 4.793}, "sites": [["Ca", "1a", 0, 0, 0], ["Ni", "6i", 0.4786, 0.5214, 0.2519], ["B", "2d", "1/3", "2/3", 0.5667], ["B", "2d", "1/3", "2/3", 0.9337]], "relaxed_in": "r²SCAN", "starting_structure": "a guess, made by putting other elements into another crystal's structure, and relaxing or resizing it with learned potentials"}, "ground_state": {"method": "r²SCAN", "program": "our DFT code", "energy_above_hull_meV_per_atom": 89, "magnetic_order": "none"}, "notes_on_the_results": {"notes": ["By Löwdin's projections, B1's p orbital along the axis of Vzz holds 0.94 electrons, and the two across it 0.98 each on average; B2's p orbital along the axis of Vzz holds 0.94 electrons, and the two across it 0.99 each on average. These counts move charge from anions to cations, so they compare only between sites with like neighbours, and to about 0.03 electron. In our tests an imbalance of under 0.2 electron followed the gradient poorly.", "At Ca and Ni, a coarser mesh of k-points may change the gradient by up to a quarter, or by 0.04 × 10²¹ V/m² where it is small."]}, "run_times": {"this_property": ["Our DFT code, r²SCAN single point with electric field gradients (11 atoms, 1,911 k-points): 11 s on 16 vCPUs (AMD EPYC).", "Our DFT code, r²SCAN single point with electric field gradients (11 atoms, 825 k-points): 24 s on 4 vCPUs (Intel Xeon).", "Our DFT code, r²SCAN single point (11 atoms, 825 k-points): 56 s on 4 vCPUs (Intel Xeon).", "Together these used 8.3 vCPU-minutes."]}}